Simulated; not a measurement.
{"formula": "CaLaAl3O7", "space_group": "P2_1", "property": "surface energy and band edges", "of": {"face": "(0 1 0)", "terminations": ["CaO, with AlO at 0.19 Å beneath it as cut", "LaO, with AlO at 0.12 Å beneath it as cut"]}, "method": {"name": "r²SCAN on a slab", "program": "dft"}, "notes": ["The cut breaks 7.5 La–O (2.48 to 2.78 Å), 5.0 Al–O (1.75 to 1.77 Å) and 5.0 Ca–O (2.38 to 2.41 Å) bonds per nm², besides 2.5 Ca–O (3.05 Å) contacts, for the two new faces together.", "The slab's two sides differ, so its energy and stress are their means, and any pair of numbers is in the order of the terminations.", "The slab is bare and stoichiometric. A learned potential (PET-OMat) chose its cut.", "The remaining notes are on the crystal's structure and ground state.", "The gap in r²SCAN is typically 20 to 30% too narrow, by our tests."], "caution": "Some of these results are doubtful; see the notes after them.", "structure": {"cell": {"a": 5.158, "b": 7.807, "c": 7.796, "beta": 90.33}, "sites": [["Ca", "2a", 0.0209, 0, 0.4196], ["La", "2a", 0.0043, 0.6762, 0.0959], ["Al", "2a", 0.4636, 0.194, 0.5991], ["Al", "2a", 0.4579, 0.4813, 0.8853], ["Al", "2a", 0.5007, 0.8364, 0.757], ["O", "2a", 0.2064, 0.9734, 0.1057], ["O", "2a", 0.2004, 0.6922, 0.3877], ["O", "2a", 0.3109, 1.0043, 0.6728], ["O", "2a", 0.298, 0.4148, 0.0762], ["O", "2a", 0.3174, 0.233, 0.4002], ["O", "2a", 0.3061, 0.6799, 0.8534], ["O", "2a", 0.3183, 0.3487, 0.7311]], "relaxed_in": "r²SCAN", "starting_structure": "a calculated one from the Materials Project", "slab": {"atoms": 72, "thickness_A": 23.4, "surface_cell": {"a": 5.16, "b": 7.8, "gamma": 90.3}}}, "values": {"mean_surface_energy_J_per_m2": null, "ionisation_energy_eV": null, "electron_affinity_eV": null}, "ground_state": {"method": "r²SCAN", "program": "dft", "energy_above_hull_meV_per_atom": 10, "magnetic_order": "none"}, "notes_on_the_results": {"notes": ["As cut, the slab has an electric field inside, from a polar cut or from charge that passes between its sides, and it wasn't relaxed. Another termination of this face needn't have one. Such a field tilts a slab's levels, and makes its energy depend on its thickness. So its figures are unreliable, and none is given as a value."], "on_the_method": {"known_error": "None applies, since it gives no value."}}, "run_times": {"this_property": ["The learned potential PET-OMat, first guess at the structure, which DFT may not use (24 atoms): 9 s on 4 vCPUs (Intel Xeon).", "The learned potential PET-OMat, screening and relaxations of candidate slabs, 4 runs (at most 128 atoms): from 84 s (1 face) to 10 min (14 faces) on 16 vCPUs, summing to 21 min.", "r²SCAN relaxation in a fixed cell, 2 runs (cell with vacuum): 70 s (48 atoms, 9 k-points, 6 steps) and 2.6 min (72 atoms, 6 k-points, 5 steps) on 4 vCPUs (Intel Xeon 6975P-C).", "r²SCAN relaxation in a fixed cell, 6 runs (cell with vacuum): from 24 s (48 atoms, 12 k-points, 6 steps) to 90 s (120 atoms, 6 k-points, 6 steps) on 16 vCPUs, summing to 4.3 min.", "r²SCAN single point, 9 runs: from 18 s (24 atoms, 54 k-points) to 2.7 min (72 atoms, 9 k-points, cell with vacuum) on 4 vCPUs, summing to 6.6 min.", "r²SCAN single point, 12 runs: from 15 s (48 atoms, 12 k-points, cell with vacuum) to 4.0 min (72 atoms, 77 k-points, cell with vacuum) on 16 vCPUs, summing to 11 min.", "r²SCAN single point with band energies, 4 runs (cell with vacuum): from 50 s (72 atoms, 9 k-points, bands at 16 k-points) to 93 s (120 atoms, 9 k-points, bands at 14 k-points) on 16 vCPUs (AMD EPYC), summing to 4.2 min.", "r²SCAN single point with band energies, 2 runs (24 atoms, bands at 1 k-point): 11 s (16 k-points) and 14 s (24 k-points) on 4 vCPUs (AMD EPYC).", "HSE06 single point, 5 runs: from 17 s (24 atoms, 16 k-points) to 90 s (72 atoms, 4 k-points, cell with vacuum) on 16 vCPUs (AMD EPYC), summing to 4.2 min.", "Together these used 13 vCPU-hours.", "These runs were for 6 cuts of its faces together."]}}